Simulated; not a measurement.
{"formula": "Rb2Pu2ZrSe6", "space_group": "C2/m", "property": "refractive index and optical absorption", "method": {"name": "r²SCAN+rVV10 by independent particles, moved to HSE06's gap, without excitons, local fields, phonons or spin–orbit coupling", "program": "dft", "known_error": "We have no test on magnets, and in our tests on 54 other crystals with direct gaps over 1.2 eV, it missed the refractive index measured below the gap by 3% on average."}, "notes": ["Spin–orbit coupling, which is left out, splits a partly filled f shell, and may change the gap and this spectrum markedly.", "The onsets share the error of HSE06's gap. We have no test on such magnets, and in our tests on four magnetic dioxides of actinides HSE06 missed the measured gap by 0.3 eV on average.", "The remaining notes are on the crystal's structure and ground state.", "A partly filled 5f shell has several states in r²SCAN, and a calculation can end in one that is up to 0.1 eV per atom above the lowest, with another gap and another ranking of the magnetic orders.", "r²SCAN puts the filled 5f levels of plutonium too high and the empty ones too low, so the real gap may be much wider than r²SCAN's.", "r²SCAN+rVV10 can choose the wrong magnetic order, or give one to a crystal that really has none."], "caution": "Some of these results are doubtful; see the notes after them.", "values": {"refractive_index_at_long_wavelengths": 2.34, "electronic_permittivity": 5.48, "refractive_index_at_589_nm": 2.6, "refractive_index_at_589_nm_by_polarisation": {"nearly perpendicular to the ab plane": 2.21, "at 4° from a": 2.73, "along b": 2.82}, "birefringence_at_long_wavelengths": 0.339, "birefringence_at_589_nm": 0.615, "abbe_number": null, "onset_of_direct_absorption_at_1_per_μm_eV": 2.31, "onset_above_band_gap_eV": 0.88, "onset_of_direct_absorption_at_10_per_μm_eV": 2.57, "direct_absorption_at_589_nm_per_μm": 0.03, "efficiency_of_an_ideal_solar_cell_0.5_μm_thick_by_direct_absorption_percent": 9.7}, "structure": {"cell": {"a": 7.24, "b": 12.308, "c": 8.371, "beta": 107.17}, "sites": [["Rb", "4g", 0, 0.1716, 0], ["Pu", "4h", 0, 0.3332, 0.5], ["Zr", "2c", 0, 0, 0.5], ["Se", "4i", 0.2451, 0, 0.3078], ["Se", "8j", 0.2244, 0.1561, 0.694]], "relaxed_in": "r²SCAN+rVV10", "starting_structure": "a calculated one from the Alexandria database"}, "ground_state": {"method": "r²SCAN+rVV10", "program": "dft", "energy_above_hull_meV_per_atom": 5, "magnetic_order": "ferromagnetic", "kind_of_order_is_decided_in_this_method": false}, "notes_on_the_results": {"notes": ["Every transition is moved up by 1.53 eV, which makes the least direct gap 2.09 eV, as in HSE06. The band gap in HSE06 is 1.43 eV, and without phonons nothing is absorbed between the two.", "The transition across r²SCAN+rVV10's least direct gap, at Γ, is forbidden or nearly so: its Kane energy 2|p|²/m is under 0.01 eV. The first transition at that point whose mean Kane energy is 1 eV or more lies 2.04 eV higher.", "Some polarisation reaches 1 per μm at 2.30 eV, and at 2.69 eV all of them do, a spread of 0.39 eV. The first polarisation lies along b and the last nearly perpendicular to the ab plane, 90° apart.", "Up to 9 eV, the mean ε₂, smoothed by 0.1 eV, has peaks of 3.8 at 3.1 eV and 7.2 at 4.5 eV.", "Light of 589 nm lies above the direct gap, so the index there is the real part of a complex one, which we haven't tested and which can change fast with the wavelength. The mean index rises by 0.3838 from 656 to 486 nm, for an Abbe number of 4.2, which doesn't count, since the crystal absorbs at or near those wavelengths.", "Sunlight (AM1.5G) offers 31.5 mA/cm² above the band gap of 1.43 eV, of which a film 500 nm thick on a mirror, with no reflection at its front, absorbs 9.5 by direct transitions. With only the radiative loss of a perfect absorber with that gap, a film's efficiency would be 9.7%. With so indirect a gap a real film also absorbs with a phonon's help, as silicon does, and could be far more efficient. That is as uncertain as the absorption near the edge.", "The shift exceeds the gap that it corrects, so the strength of the absorption near the edge is uncertain. Where that absorption is strong, the index is uncertain too, even at long wavelengths. In a magnet one shift for all transitions is crude, and those within an ion's own shell, which colour many such crystals, are missing. With Pu, spin–orbit coupling could lower the edge by anything from almost nothing to about 1.2 eV, and no value from this spectrum is corrected for that. If p, d or f levels of Pu form a band edge, spin–orbit coupling mixes them, which can brighten a weak or forbidden transition, though not one that parity forbids, and can shrink the spread between polarisations. r²SCAN+rVV10 misplaces the f levels of Pu, so the transitions from or to them are unreliable.", "The remaining notes are on the crystal's structure and ground state.", "The ground state's moments on plutonium are the spins alone, without the orbital moments that spin–orbit coupling brings. The real moments on plutonium, and their order, may be quite different, or they may vanish.", "The magnetic order is undecided, since the lowest states are too close to rank with confidence."]}, "run_times": {"this_property": ["HSE06 single point with band energies, 2 runs (11 atoms, 3×3×3 k-mesh, bands at 6 k-points, spin-polarised): 6.1 to 8.4 min each on 16 vCPUs (Intel Xeon).", "PBEsol+U single point, 2 runs (11 atoms, 8 k-points, spin-polarised): 11 to 30 s each on 4 vCPUs (Intel Xeon).", "PBEsol+U search for the lowest filling of the orbitals (11 atoms, 8 k-points, spin-polarised, light settings): 91 s on 4 vCPUs (Intel Xeon).", "r²SCAN+rVV10 single point with independent-particle optics, 2 runs (11 atoms, 144 k-points, spin-polarised): 2.1 min (1 k-point for the optics, 48 empty bands) and 20 min (91 empty bands, k·p interpolation between the k-points) on 16 vCPUs (Intel Xeon).", "Together these used 9.8 vCPU-hours."]}}